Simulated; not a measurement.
{"formula": "PbHgGa2I8", "space_group": "C2/m", "property": "electric field gradients and quadrupole couplings", "method": {"name": "r²SCAN+rVV10", "program": "dft", "known_error": "These runs use's own PAW data, which differ from the ground state's."}, "notes": ["The gradients are for atoms at rest. Vzz is the tensor's principal value of largest size. A coupling is the size of eQVzz/h, for the isotope's tabulated quadrupole moment Q (Stone, IAEA, INDC(NDS)-0833, 2021). A site's number counts its element's sites in the structure's order.", "Spin–orbit coupling is left out, which can move the gradients at and beside Pb, Hg and I. In our tests it moved some heavy elements' by next to nothing, and Bi's in Bi₂Se₃ by over half.", "We haven't compared a gradient at Pb and Hg with measurement, so the known error doesn't cover it.", "The remaining notes are on the crystal's structure and ground state.", "Without spin–orbit coupling, the gap in r²SCAN+rVV10 of a compound of Pb, Bi or Po can be far wider than the real one, as it is in PbTe and Bi₂Te₃.", "With spin–orbit coupling a gap in r²SCAN+rVV10 is usually too narrow, so it needn't be nearer the real one than the gap without."], "caution": "Some of these results are doubtful; see the notes after them.", "structure": {"cell": {"a": 12.45, "b": 8.646, "c": 10.378, "beta": 114.72}, "sites": [["Pb", "2a", 0, 0, 0], ["Hg", "2c", 0, 0, 0.5], ["Ga", "4i", 0.4113, 0, 0.1905], ["I", "4i", 0.2417, 0, 0.941], ["I", "4i", 0.3228, 0, 0.3698], ["I", "8j", 0.0579, 0.2716, 0.2373]], "relaxed_in": "r²SCAN+rVV10", "starting_structure": "a calculated one from the Alexandria database"}, "values": {"sites": {"Pb": {"Vzz_1e21_V_per_m2": 10.8, "asymmetry": 0.09}, "Hg": {"Vzz_1e21_V_per_m2": 3.62, "asymmetry": 0.24, "Vzz_axis": "at 88° to its shortest bond (to I)", "isotope": "201Hg", "quadrupole_coupling_size_MHz": 33.9, "highest_NQR_line_MHz": 17.1}, "Ga": {"Vzz_1e21_V_per_m2": -2.2, "asymmetry": 0.98, "isotope": "69Ga", "quadrupole_coupling_size_MHz": 9.09, "highest_NQR_line_MHz": 5.23}, "I1": {"Vzz_1e21_V_per_m2": 53.2, "asymmetry": 0.56, "isotope": "127I", "quadrupole_coupling_size_MHz": 885, "highest_NQR_line_MHz": 252}, "I2": {"Vzz_1e21_V_per_m2": 63.1, "asymmetry": 0.09, "isotope": "127I", "quadrupole_coupling_size_MHz": 1050, "highest_NQR_line_MHz": 314}, "I3": {"Vzz_1e21_V_per_m2": 54.6, "asymmetry": 0.53, "isotope": "127I", "quadrupole_coupling_size_MHz": 908, "highest_NQR_line_MHz": 260}}}, "ground_state": {"method": "r²SCAN+rVV10", "program": "dft", "energy_above_hull_meV_per_atom": 67, "magnetic_order": "none"}, "notes_on_the_results": {"notes": ["Where the asymmetry is near 1, Vzz's sign and axis say little.", "The remaining notes are on the crystal's structure and ground state.", "The crystal's relaxation moved far from the starting structure."]}, "run_times": {"this_property": ["r²SCAN+rVV10 single point with electric field gradients (12 atoms, 75 k-points): 53 s on 4 vCPUs (Intel Xeon)."]}}